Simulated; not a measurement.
{"formula": "Ag3Pb2PaSe6", "space_group": "C2/m", "property": "Bader charges", "method": {"name": "r²SCAN+rVV10, with Bader's analysis of the density", "program": "our DFT code", "known_error": "In our tests on over 100 crystals, our DFT code's and VASP's mean charges of an element differed by 0.01 e in the median, and by about 0.3 e at most, in perchlorates, where our DFT code's match a calculation with all the electrons."}, "notes": ["A Bader charge is not an oxidation state: in a salt it's usually smaller, and in an alloy it also counts how the atoms share the space.", "Our own script averages the atoms' charges, and gives any maximum of the density on a bond between two like atoms of a non-metal or metalloid to those atoms.", "The values leave out spin–orbit coupling.", "The remaining notes are on the crystal's structure and ground state.", "Few compounds of Pa have been made, so a missing competing phase is likelier than usual.", "r²SCAN+rVV10 puts Cu's and Ag's filled d levels too high, so such a compound's gap is typically 0.6 to 1.1 eV too narrow, and can close.", "With spin–orbit coupling a gap in r²SCAN+rVV10 is usually too narrow, so it needn't be nearer the real one than the gap without."], "caution": "The crystal's structure or ground state is in some doubt; see the notes after the results.", "values": {"mean_charges_e": {"Ag": 0.39, "Pb": 0.96, "Pa": 2.14, "Se": -0.87}, "mean_basin_volumes_Å3": {"Ag": 20.2, "Pb": 24.3, "Pa": 20.2, "Se": 28.0}}, "structure": {"cell": {"a": 7.367, "b": 13.047, "c": 6.615, "beta": 110.6}, "sites": [["Ag", "2a", 0, 0, 0], ["Ag", "4g", 0, 0.3491, 0], ["Pb", "4h", 0, 0.1728, 0.5], ["Pa", "2d", 0, 0.5, 0.5], ["Se", "4i", 0.2572, 0, 0.7389], ["Se", "8j", 0.2385, 0.3457, 0.7645]], "relaxed_in": "r²SCAN+rVV10", "starting_structure": "a calculated one from the Alexandria database"}, "ground_state": {"method": "r²SCAN+rVV10", "program": "our DFT code", "energy_above_hull_meV_per_atom": 5, "magnetic_order": "none"}, "notes_on_the_results": {"notes": ["The remaining notes are on the crystal's structure and ground state.", "The crystal's relaxation moved far from the starting structure."]}, "run_times": {"this_property": ["Our DFT code, r²SCAN+rVV10 single point with Bader charges (12 atoms, 135 k-points): 9 s on 16 vCPUs (AMD EPYC)."]}}